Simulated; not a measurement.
{"formula": "AgGaTeSe", "space_group": "I2_12_12_1", "property": "Seebeck coefficient against doping and temperature", "of": {"carriers": "holes"}, "method": {"name": "Boltzmann equation at a constant relaxation time, on HSE06's bands with spin–orbit coupling, as our own script fitted them to its levels and r²SCAN's", "program": "The DFT code and BoltzTraP2 26.3.1", "known_error": "In our tests on 16 doped crystals with gaps under 1 eV in r²SCAN, it missed 66 measured coefficients by 20 μV/K in the median, and nine in ten by under 70."}, "notes": ["BoltzTraP2 interpolated the bands from 122 k-points that symmetry leaves distinct, and misses further points near the edges by about 2 meV.", "Each mass is that of one parabolic band with as many holes and the same conductivity or Seebeck coefficient.", "The values without an axis are for grains of all orientations side by side.", "While one sign of carrier conducts, the coefficient depends on how the relaxation time changes with energy, and not on its length. The second set of values has scattering in proportion to the density of states, which in doped crystals missed measurements by more, nearly always falling short, and sometimes had the wrong sign.", "Doping only moves the Fermi level in the static crystal's bands, which is crude at 10²¹ per cm³. Phonon drag and polarons are left out, and whether the crystal can be so doped or so heated isn't calculated.", "The remaining notes are on the crystal's structure and ground state.", "r²SCAN+rVV10 puts Cu's and Ag's filled d levels too high, so such a compound's gap is typically 0.6 to 1.1 eV too narrow, and can close.", "With spin–orbit coupling a gap in r²SCAN+rVV10 is usually too narrow, so it needn't be nearer the real one than the gap without."], "caution": "Some of these results are doubtful; see the notes after them.", "structure": {"cell": {"a": 6.056, "b": 6.284, "c": 11.436}, "sites": [["Ag", "4c", 0, 0.25, 0.1086], ["Ga", "4c", 0, 0.25, 0.6192], ["Te", "4a", 0.7381, 0, 0.25], ["Se", "4b", 0.25, 0.9623, 0]], "relaxed_in": "r²SCAN+rVV10", "starting_structure": "a calculated one from the Materials Project"}, "values": {"net_doping_per_cm3": [1e+18, 1e+19, 1e+20, 1e+21], "seebeck_coefficient_microvolt_per_K": {"300 K": [403, 230, 115, 41], "600 K": [559, 366, 196, 79], "900 K": [639, 443, 257, 111]}, "seebeck_coefficient_with_scattering_by_density_of_states_microvolt_per_K": {"300 K": [284, 112, 48, -4], "600 K": [427, 237, 96, 3], "900 K": [497, 319, 146, 21]}, "seebeck_coefficient_by_axis_microvolt_per_K": {"a": {"300 K": [394, 223, 114, 39], "600 K": [554, 361, 193, 76], "900 K": [635, 439, 254, 108]}, "b": {"300 K": [431, 252, 119, 46], "600 K": [574, 379, 203, 87], "900 K": [650, 454, 266, 118]}, "c": {"300 K": [394, 221, 112, 37], "600 K": [552, 359, 192, 74], "900 K": [633, 438, 252, 107]}}, "conductivity_over_relaxation_time_1e18_per_ohm_m_s": {"300 K": [0.057, 0.52, 4.2, 31], "600 K": [0.044, 0.43, 3.9, 29], "900 K": [0.036, 0.36, 3.4, 25]}, "conductivity_over_relaxation_time_by_axis_1e18_per_ohm_m_s": {"a": {"300 K": [0.068, 0.6, 4.7, 33], "600 K": [0.049, 0.48, 4.4, 31], "900 K": [0.04, 0.4, 3.8, 27]}, "b": {"300 K": [0.042, 0.4, 3.8, 30], "600 K": [0.037, 0.37, 3.6, 28], "900 K": [0.033, 0.33, 3.2, 25]}, "c": {"300 K": [0.062, 0.55, 4.2, 29], "600 K": [0.044, 0.43, 3.9, 27], "900 K": [0.035, 0.35, 3.3, 24]}}, "undoped_seebeck_coefficient_microvolt_per_K": {"600 K": -686, "900 K": -466}, "undoped_seebeck_coefficient_with_scattering_by_density_of_states_microvolt_per_K": {"600 K": -988, "900 K": -663}, "undoped_seebeck_coefficient_by_axis_microvolt_per_K": {"a": {"600 K": -650, "900 K": -446}, "b": {"600 K": -711, "900 K": -469}, "c": {"600 K": -700, "900 K": -484}}, "undoped_conductivity_over_relaxation_time_1e18_per_ohm_m_s": {"600 K": 2.8e-05, "900 K": 0.0026}, "undoped_conductivity_over_relaxation_time_by_axis_1e18_per_ohm_m_s": {"a": {"600 K": 2.9e-05, "900 K": 0.0027}, "b": {"600 K": 2.6e-05, "900 K": 0.0024}, "c": {"600 K": 3e-05, "900 K": 0.0028}}, "undoped_carriers_of_each_sign_per_cm3": {"600 K": 110000000000000.0, "900 K": 1.2e+16}, "fermi_level_below_the_valence_band_top_eV": {"300 K": [-0.05, 0.02, 0.12, 0.34], "600 K": [-0.18, -0.06, 0.08, 0.32], "900 K": [-0.35, -0.17, 0.02, 0.28]}, "conductivity_mass_in_electron_masses": {"300 K": [0.49, 0.54, 0.67, 0.92], "600 K": [0.65, 0.66, 0.72, 0.98], "900 K": [0.78, 0.79, 0.83, 1.1]}, "seebeck_mass_in_electron_masses": {"300 K": [0.49, 0.57, 0.92, 1.4], "600 K": [0.83, 0.86, 1.0, 1.4], "900 K": [1.0, 1.0, 1.1, 1.4]}, "highest_power_factor_over_relaxation_time_1e10_W_per_m_K2_s": {"300 K": 6.0, "600 K": 19, "900 K": 32}, "doping_at_that_power_factor_per_cm3": {"300 K": 2e+20, "600 K": 4e+20, "900 K": 6e+20}, "seebeck_coefficient_at_that_power_factor_microvolt_per_K": {"300 K": 92, "600 K": 112, "900 K": 138}, "with_a_coefficient_of_at_least_100_microvolt_per_K": {"highest_power_factor_over_relaxation_time_1e10_W_per_m_K2_s": {"300 K": 5.9}, "doping_at_that_power_factor_per_cm3": {"300 K": 1e+20}, "seebeck_coefficient_at_that_power_factor_microvolt_per_K": {"300 K": 100}}, "gap_of_these_bands_eV": 1.18}, "ground_state": {"method": "r²SCAN+rVV10", "program": "dft", "energy_above_hull_meV_per_atom": 15, "magnetic_order": "none"}, "notes_on_the_results": {"notes": ["The bands are r²SCAN's, corrected by a fit to HSE06's own levels at 36 k-points. Near the edges the fit misses a point that is left out of it by about 4 meV, on average.", "The bands have a gap of 1.18 eV, against a gap of 0.70 eV in r²SCAN with spin–orbit coupling.", "Within 0.3 eV of their top, the valence bands have maxima at Γ (one valley) and at Γ (one valley, 0.12 eV lower).", "The undoped values hang on the gap, and the coefficient above all on the assumption that electrons and holes have the same relaxation time. At 600 and 900 K they hold only for a perfect crystal, since a real one's defects can outnumber so few carriers. At 600 K the coefficient can be tens of μV/K off, since the sums count no state over 18 kT from the Fermi level. At 300 K the gap is too wide for the sums to give them.", "The highest power factor is sought among the dopings of 10¹⁷ to 10²¹ per cm³ that give the coefficient the carriers' own sign, and leave the Fermi level within 0.5 eV of the gap. At 300 K its coefficient is under 100 μV/K in size, so the carriers' own conduction of heat would leave a poor thermoelectric."]}, "run_times": {"this_property": ["r²SCAN single point, 2 runs (8 atoms): 12 s (48 k-points) and 18 s (180 k-points) on 4 vCPUs (AMD EPYC).", "r²SCAN single point with band energies, 2 runs (8 atoms, 5×5×5 k-mesh): 19 s (bands at 14 k-points) and 37 s (bands at 102 k-points) on 4 vCPUs (AMD EPYC).", "r²SCAN+SOC single point with band energies, 5 runs (8 atoms, 96 k-points): from 17 s (bands at 6 k-points) to 91 s (bands at 38 k-points) on 16 vCPUs, summing to 2.8 min.", "Gaussian-process model of a hybrid's correction to the bands, 3 runs: 1 to 2 s each on 4 vCPUs (AMD EPYC), summing to 5 s.", "HSE06+SOC single point with band energies, 2 runs (8 atoms, 16 k-points, light settings): 1.7 min (bands at 18 k-points) and 2.2 min (bands at 12 k-points) on 16 vCPUs (AMD EPYC).", "r²SCAN+SOC single point with band energies (8 atoms, 96 k-points, bands at 1 k-point): 13 s on 16 vCPUs (AMD EPYC).", "BoltzTraP2, band interpolation and Boltzmann transport (8 atoms, 8 bands, 122 irreducible k-points): 16 s on 4 vCPUs (AMD EPYC).", "BoltzTraP2, band interpolation and search for valleys (8 atoms, 8 bands, 122 irreducible k-points): 17 s on 4 vCPUs (AMD EPYC).", "Together these used 2.0 vCPU-hours."]}}